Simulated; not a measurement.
{"property": "capture of carriers at a defect's level", "host": "monoclinic HfO₂", "formula": "HfO2", "space_group": "P2_1/c", "defect": "F on a site of O next to Sr on a site of Hf", "symbol": "F_O–Sr_Hf", "level": "(+2/+1)", "lies_on": "site 2 of O's 2 kinds (3 Hf at a mean 2.08 Å in the crystal)", "series": ["Capture at the levels of F_O–Sr_Hf in monoclinic HfO₂", "Capture at the (+2/+1) level of F_O in monoclinic HfO₂, alone and with a neighbouring defect", "Capture at the (+2/+1) level of Sr_Hf in monoclinic HfO₂, alone and with a neighbouring defect"], "method": "Every value is calculated by DFT, and not measured, in our plane-wave PAW DFT code. Each is under its method's name: the screened hybrid HSE06; DD-r²SCAN, which is r²SCAN with a share of 1/ε∞ = 0.22 of unscreened exact exchange; the middle-range hybrid HISS; or plain r²SCAN, whose gap is too narrow. The cell has 144 sites, on r²SCAN's lattice, with one mean-value k-point and smooth cutoffs centred on 510 eV (HSE06 and HISS) and 570 eV (DD-r²SCAN and r²SCAN). Each charge's start came from a search of many sites, shapes and spins in r²SCAN and HSE06, on an earlier build. HSE06 relaxed those starts. To find two states that a downhill path joins, one charge's structure is then given the other charge and relaxed. Each method relaxed both states at those spins, and followed each along the line through the minima, with closed shells kept unpolarised. Lower electronic states were searched for at both minima's structures, and not at the other points. The points take a looser SCF tolerance than the default, which moved a test's energy by under 0.2 meV. Where the carrier leaves its orbital on the defect, the difference of the two curves is extended as a straight line. Levels have Kumagai and Oba's correction (Phys. Rev. B 89, 195205), and count from that method's own band edges. The ions beyond the cell are added, as a second vibration that a point charge displaces, to the relaxation energies, Huang–Rhys factors, light, barriers and cross-sections. Cross-sections follow Alkauskas, Yan and Van de Walle (Phys. Rev. B 90, 075202), on each method's anharmonic curves. All take HSE06's electron–phonon coupling with the bands within 26 meV of the edge, uncorrected for the cell's charge, and a point charge's Sommerfeld factor at HSE06's harmonic mean mass. That analysis is by our own code. There is no spin–orbit coupling, dispersion term, vibrational entropy or narrowing of the gap by vibrations.", "lab_check": {"result": "This kind missed most of the marks that were set before it was compared with measurements. Only its levels passed. The figures are HSE06's, mostly for Si, Ge and GaN, and no gate oxide or silicon nitride was checked.", "levels": "Passed in HSE06 and DD-r²SCAN, and missed in the other two. 55 of 57 were found, and missed by 0.13 eV on average (10% of the gap), and by up to 0.67. DD-r²SCAN's missed by 0.13, HISS's by 0.18 and r²SCAN's by 0.28. Differences within a host missed by 0.14 eV, which is 90% of their mean size, though those over 0.2 eV had the right sign in 93% of pairs. The only three in oxides (Ga₂O₃ and ZnO) were all about 0.4 eV too shallow (34 to 71% of their depth). HSE06's gaps of GaN and AlN are 8% too narrow, and the other hybrids' 5 to 16% too wide. Oxides' gaps may be further off.", "relaxation_energies": "Missed. 20 were too large by 0.17 eV on average (53% of the measured mean), as an offset and not a factor, and the other hybrids' were larger still. In GaN about 0.07 eV of that comes from how the measured ones are defined. Changes within a host were good to 28%, and those over 0.1 eV had the right sign in 96% of pairs. Ten phonon energies were 37% too low, largely as they leave out the ions beyond the cell.", "light": "Missed. All 16 energies were too low, by 0.45 eV on average (17%; DD-r²SCAN's missed by 12% and HISS's by 11%) and by up to 1.3 in ZnO, though changes over 0.2 eV within a host all had the right sign. Ten widths in GaN were within 11% on average, but their order was unreliable.", "cross_sections": "Missed badly. 30 of 44 got a value. The 16 that release under three times their relaxation energy were off by a median factor of 10, and by up to 10⁵. The other 14 were off by a median factor of about 6,000, and by up to 10¹⁰ or more, nearly all too low, as were all 7 at attractive centres.", "barriers": "Missed. The cross-sections' own had a value for only 11, which missed by 0.02 eV on average, or as much as their size. Of the 16 classical barriers on the curves, 8 were under 0.1 eV, and the rest were 0.12 to 2.3 eV. So a high barrier or a small cross-section here doesn't show that the real capture is slow."}, "known_error": "A random sample, of 69 levels of 25 defects, was repeated in HSE06 in a cell about twice as large, at one k-point. In gaps over 2 eV the levels moved by 0.3% of the gap on average, the relaxation energies by 1.5% of their mean and the barriers by 5% of theirs. In narrower gaps those were 1.3%, 7% and 27%, the last mostly in a few cases. Cross-sections typically moved under twofold, but at worst by over 10⁵ (in Ge). By the later, fuller set of those repeats, about one in nine distances between the minima, and one in seven Huang–Rhys factors, moved by 10% or more. Searching 26 crossings in all coordinates changed their barriers by about 20% of their mean, and lowered 5 by over 0.1 eV. In a small cell, VASP's HSE06 repeated 172 sums of the two relaxation energies to 0.3% of their mean in the wider gaps, and to 0.5% in the narrower. In one more it ended in another electronic state, and was 55% higher. A barrier that rests on an extended curve is rough. Searching 61 defects again, with three times the random moves, found a lower state at 7 of their 183 stable charges (4%).", "definitions": "Q is the mass-weighted distance along the straight line from the higher charge's minimum (x = 0) to the lower's (x = 1). A charge's relaxation energy is its energy at the other's structure above its own minimum. Its phonon energy is from the cell's curvature along Q about that minimum, and its Huang–Rhys factor counts the phonons in its relaxation. A barrier on the curves is the least classical energy at which the two states meet, with the carrier at its band's edge. Tunnelling or a crossing off the line can make a real activation energy far lower, and a repulsive centre's field adds to it. Marcus's is (released − λ)²/4λ, for the mean relaxation energy λ, where the two are within twofold. A capture is inverted if it releases more than the final charge's relaxation energy. Light's energies are vertical ones, between the level and that band's edge. They're given where they lie in the gap and both charges keep the carrier on the defect, and don't show that it glows. A width is at half height, for a Gaussian. It takes one vibration along the line for all those in the cell, and so is narrower than they would give wherever soft and stiff ones both take part. A cross-section is for direct capture by many phonons alone, into one final structure, and is the coefficient over √(3kT/m), with the density-of-states mass. It leaves out capture through excited or hydrogen-like states, other vibrations, Auger capture and light, so a real one can be far larger. The carrier is taken to be in its band, though many oxides trap holes by themselves. A host's atom between the sites, with an empty site beside it, has sometimes just swung aside by about 1 Å, with its bonds whole. A small v is a vacancy.", "notes_with_values_in_HSE06_unless_they_name_another_method": ["In this host HSE06 traps a hole with no defect, about 0.11 eV from its band's edge. So a defect binds one only by as much as its level is deeper than that.", "Some of these results are doubtful; see the notes after them."], "band_gap_eV": {"HSE06": 5.72, "DD-r²SCAN": 6.58, "HISS": 6.58, "r²SCAN": 4.59}, "level_above_valence_band_eV": {"HSE06": 0.38, "DD-r²SCAN": 0.86, "HISS": 0.88}, "distance_between_the_minima_u½Å": {"HSE06": 3.43, "DD-r²SCAN": 3.49, "HISS": 3.6}, "longest_move_of_an_atom_Å": {"HSE06": 0.19, "DD-r²SCAN": 0.16, "HISS": 0.16}, "part_of_each_relaxation_energy_from_ions_beyond_the_cell_eV": 0.28, "states": [{"charge": 2, "net_spin_μB": 1, "structure_in_HSE06": "One O lies between the sites, with 1 O at 1.45 Å, 2 Hf at 2.09 to 2.77 Å and 1 Sr at 2.54 Å. One Sr lies on a 7-fold site of Hf, with 1 F at 2.30 Å and 6 O at 2.37 to 2.54 Å. One F lies on a 3-fold site of O, with 2 Hf at 2.07 to 2.22 Å, 1 Sr at 2.30 Å and 2 O at 2.44 to 2.62 Å. A 3-fold site of O is empty, 1.54 Å from the O, 1.86 Å from the Sr and 2.90 Å from the F.", "relaxation_is_a_rough_one_from_an_extended_curve_in": "HSE06, DD-r²SCAN and HISS", "relaxation_energy_eV": {"HSE06": 1.14, "DD-r²SCAN": 1.27, "HISS": 1.37}, "phonon_energy_meV": {"HSE06": 25, "DD-r²SCAN": 26, "HISS": 27}, "Huang_Rhys_factor": {"HSE06": 38.0, "DD-r²SCAN": 41.0, "HISS": 44.0}}, {"charge": 1, "net_spin_μB": 0, "structure_in_HSE06": "One O lies between the sites, with 1 O at 1.45 Å, 2 Hf at 2.08 to 2.78 Å and 1 Sr at 2.56 Å. One Sr lies on a 7-fold site of Hf, with 1 F at 2.29 Å and 6 O at 2.29 to 2.56 Å. One F lies on a 3-fold site of O, with 2 Hf at 2.07 to 2.22 Å, 1 Sr at 2.29 Å and 2 O at 2.44 to 2.64 Å. A 3-fold site of O is empty, 1.53 Å from the O, 1.85 Å from the Sr and 2.91 Å from the F.", "relaxation_energy_eV": {"HSE06": 1.39, "DD-r²SCAN": 1.42, "HISS": 1.49}, "phonon_energy_meV": {"HSE06": 29, "DD-r²SCAN": 29, "HISS": 29}, "Huang_Rhys_factor": {"HSE06": 42.0, "DD-r²SCAN": 43.0, "HISS": 45.0}}], "electron_capture": {"reaction": "F_O–Sr_Hf(+2) + e⁻ → F_O–Sr_Hf(+1)", "centre": "attractive", "energy_released_eV": {"HSE06": 5.34, "DD-r²SCAN": 5.72, "HISS": 5.7}, "barrier_on_the_curves_eV": {"HSE06": "over 2.5", "DD-r²SCAN": "over 2.5", "HISS": "over 2.5"}, "Marcus's_barrier_eV": {"HSE06": "over 2.5", "DD-r²SCAN": "over 2.5", "HISS": "over 2.5"}, "emitted_light_eV": {"HSE06": 3.96, "DD-r²SCAN": 4.3, "HISS": 4.2}, "its_width_at_0_K_eV": {"HSE06": 0.56, "DD-r²SCAN": 0.56, "HISS": 0.56}, "doubts_on_the_cross_section": "In HSE06 the capture releases over three times its relaxation energy, where one vibration gives far too little, and other routes usually take over. An attractive centre often captures much faster through its hydrogen-like states.", "direct_multiphonon_cross_section_at_300_K_cm²": {"HSE06": "under 1e-24", "DD-r²SCAN": "under 1e-24", "HISS": "under 1e-24"}, "in_HSE06": {"coupling_eV_per_u½Å": 0.012, "coupling_taken_at": "F_O–Sr_Hf(+2)", "Sommerfeld_factor_at_300_K": 21.0}}, "hole_capture": {"reaction": "F_O–Sr_Hf(+1) + h⁺ → F_O–Sr_Hf(+2)", "centre": "repulsive", "energy_released_eV": {"HSE06": 0.38, "DD-r²SCAN": 0.86, "HISS": 0.88}, "barrier_rests_on_an_extended_curve_in": "HSE06, DD-r²SCAN and HISS", "barrier_on_the_curves_eV": {"DD-r²SCAN": 0.04, "HISS": 0.05}, "Marcus's_barrier_eV": {"HSE06": 0.16, "DD-r²SCAN": 0.04, "HISS": 0.05}, "absorbed_light_that_frees_the_carrier_eV": {"HSE06": 1.76, "DD-r²SCAN": 2.28, "HISS": 2.37}, "direct_multiphonon_cross_section_at_300_K_cm²": {"HSE06": 1.3e-18, "DD-r²SCAN": 6.5e-17, "HISS": 4.4e-17}, "its_range_among_the_hybrids_in_decades": 1.7, "in_HSE06": {"coupling_eV_per_u½Å": 0.066, "coupling_taken_at": "F_O–Sr_Hf(+2)", "Sommerfeld_factor_at_300_K": 0.0014, "coefficient_at_300_K_cm³_per_s": 8.3e-12, "cross_section_cm²": {"150 K": 1.5e-20, "450 K": 1e-17}, "its_activation_energy_near_300_K_eV": 0.15}}, "agreement_between_methods": {"the_level_lies": {"in the gap's lower half": "HSE06, DD-r²SCAN and HISS"}, "the_lower_barrier_on_the_curves_is": {"the hole's": "HSE06, DD-r²SCAN and HISS"}, "the_electron's_capture_is": {"inverted": "HSE06, DD-r²SCAN and HISS"}, "the_hole's_capture_is": {"not inverted": "HSE06, DD-r²SCAN and HISS"}, "range_of_λ_among_the_hybrids_as_percent_of_its_mean": 12}, "atoms_in_HSE06": {"orbital_that_takes_the_carrier": "By Löwdin's projections at x = 0.5 and one k-point, which can make like atoms differ, it has 58% on O12 (mostly p) and 13% on O5 (mostly p), and 20% on the half of the atoms that is furthest from the defect.", "bonds_and_near_distances_that_change_most_Å_from_+2_to_+1": ["Hf5–O12 2.322 → 2.168", "O5–O12 2.25 → 2.40", "O12–Hf7 2.152 → 2.008", "Hf6–O11 2.164 → 2.297", "O9–Sr1 3.160 → 3.261", "Hf6–O12 2.155 → 2.064", "O5–Sr1 2.369 → 2.289"], "columns": "atom | place at x = 0, in Å from the defect's middle | move to x = 1, in Å | moments at x = 0 and 1, in μB | Bader charges likewise", "nearest_atoms": ["O1 | 0.10 -1.95 0.41 | 0.03 0.00 0.00 | 0.00 0.00 | -0.69 -0.69", "Sr1 | -0.97 0.31 -0.04 | 0.02 0.03 0.04 | 0.01 0.00 | 1.62 1.62", "F1 | 0.22 2.17 -0.69 | -0.01 0.01 0.00 | 0.00 0.00 | -0.81 -0.81", "O2 | 0.07 -3.02 -0.57 | 0.01 0.00 0.01 | 0.00 0.00 | -0.79 -0.79", "Hf1 | 1.96 3.25 -0.37 | 0.00 0.00 -0.01 | 0.00 0.00 | 2.78 2.78", "Hf2 | 2.00 -2.11 -0.44 | 0.02 0.00 -0.01 | 0.00 0.00 | 2.73 2.72", "Hf3 | -0.63 2.80 -2.64 | -0.04 -0.03 0.00 | 0.00 0.00 | 2.79 2.78", "O3 | 2.72 -0.92 1.16 | 0.01 0.00 0.00 | 0.00 0.00 | -1.42 -1.42", "Hf4 | 1.45 0.23 2.41 | 0.01 0.00 0.01 | 0.00 0.00 | 2.72 2.71", "O4 | -0.19 1.24 2.00 | 0.01 0.01 0.05 | 0.00 0.00 | -1.35 -1.35", "O5 | -2.05 -1.13 -1.58 | 0.17 0.03 0.06 | 0.16 0.00 | -1.30 -1.39", "O6 | -2.34 -1.13 1.32 | 0.00 0.01 -0.01 | 0.00 0.00 | -1.38 -1.38", "O7 | 1.11 3.84 -2.24 | -0.01 -0.01 -0.02 | 0.00 0.00 | -1.36 -1.36", "O8 | -2.15 1.68 -1.70 | -0.03 -0.02 0.01 | 0.00 0.00 | -1.40 -1.40", "O9 | 0.94 -1.19 -2.05 | 0.05 -0.04 -0.03 | 0.00 0.00 | -1.39 -1.39", "Hf5 | -3.38 -2.10 -0.28 | 0.02 0.04 -0.10 | 0.00 0.00 | 2.77 2.77", "Hf6 | -2.81 0.24 -3.06 | -0.06 -0.12 0.07 | 0.00 0.00 | 2.77 2.77", "O10 | -4.53 -0.58 0.35 | 0.02 0.03 -0.02 | 0.01 0.00 | -1.34 -1.35", "O11 | -1.74 1.69 -4.26 | -0.01 -0.01 0.01 | 0.00 0.00 | -1.40 -1.40", "O12 | -4.19 -1.21 -2.27 | 0.04 -0.12 0.00 | 0.70 0.00 | -0.88 -1.35", "O13 | -4.57 1.21 -3.27 | 0.00 0.01 0.00 | 0.03 0.00 | -1.34 -1.35", "O14 | -4.53 -3.89 -3.31 | -0.02 -0.06 0.00 | 0.01 0.00 | -1.35 -1.36", "Hf7 | -5.86 -2.53 -2.59 | 0.08 0.06 0.02 | 0.01 0.00 | 2.76 2.77"]}, "curves_in_HSE06": {"columns": "x | Q in u½Å | the cell's energy in eV above its own minimum, of F_O–Sr_Hf(+2) | of F_O–Sr_Hf(+1). Brackets mark a point that the curve leaves out, as one charge's electrons are changing their state there or before it, and a dash one that wasn't obtained.", "points": ["-1.68 | -5.76 | 2.603 | 7.244", "-1.24 | -4.25 | 1.403 | 5.183", "-0.82 | -2.81 | 0.605 | 3.494", "-0.41 | -1.41 | 0.150 | 2.147", "0.00 | 0.00 | 0.000 | 1.103", "0.25 | 0.86 | 0.053 | 0.629", "0.50 | 1.71 | 0.203 | 0.284", "0.75 | 2.57 | (0.408) | 0.072", "1.00 | 3.43 | (0.531) | 0.000", "1.35 | 4.62 | (0.692) | 0.147", "1.70 | 5.84 | (1.135) | 0.609", "2.06 | 7.05 | (1.911) | 1.410", "2.42 | 8.30 | – | 2.612"]}, "host_crystal": {"primitive_cell_Å": ["5.1136 0.0000 -0.0068", "0.0000 5.1816 0.0000", "-0.8647 0.0000 5.2237"], "supercell_matrix": [[-1, 2, -1], [1, 2, 1], [2, -1, -1]], "nearest_image_Å": 12.4, "means_over_directions_in_r²SCAN": {"optical_permittivity": 4.55, "static_permittivity": 17.6, "mean_longitudinal_optical_phonon_meV": 83}, "masses_of_one_band_and_valley_in_HSE06": {"electron": {"density_of_states": 1.6, "harmonic_mean": 1.3}, "hole": {"density_of_states": 3.1, "harmonic_mean": 2.7}}}, "notes_on_the_results": {"notes_with_values_in_HSE06_unless_they_name_another_method": ["In r²SCAN a carrier spread over the cell on relaxing, so there are no values.", "With no defect, this host traps two holes in HSE06 as an O–O bond, and this level is little deeper than that, if at all. "]}, "run_times": ["HSE06 relaxation and search for lower electronic states in our DFT code, 3 runs (144 atoms): 29 to 39 s each on one H100.", "HSE06 in our DFT code: both charges' relaxations, the points of both curves, and the searches for lower electronic states (144 atoms): 255 s on one H100.", "HSE06 relaxation of the perfect supercell, and band edges in the primitive cell, in our DFT code (144 atoms): 19 s on one H200.", "HSE06 electron–phonon couplings with the band edges in our DFT code (144 atoms): 130 s on one H100.", "DD-r²SCAN in our DFT code: both charges' relaxations, the points of both curves, and the searches for lower electronic states (144 atoms): 352 s on one H100.", "DD-r²SCAN relaxation of the perfect supercell, and band edges in the primitive cell, in our DFT code (144 atoms): 26 s on one H200.", "HISS in our DFT code: both charges' relaxations, the points of both curves, and the searches for lower electronic states (144 atoms): 325 s on one H100.", "HISS relaxation of the perfect supercell, and band edges in the primitive cell, in our DFT code (144 atoms): 49 s on one H200.", "r²SCAN in our DFT code: both charges' relaxations, the points of both curves, and the searches for lower electronic states (144 atoms): 1,362 s on 32 vCPUs (AMD EPYC 9755).", "r²SCAN relaxation of the perfect supercell, and band edges in the primitive cell, in our DFT code (144 atoms): 21 s on 32 vCPUs (AMD EPYC)."]}